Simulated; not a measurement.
{"formula": "Cu3Zn4", "space_group": "P6_3/m", "property": "plasma frequency and Fermi velocity", "method": {"name": "r²SCAN", "program": "The DFT code and BoltzTraP2 26.3.1", "known_error": "In our tests on 28 metals, its plasma frequencies missed the measured ones by 13% in the median and were mostly too high, most of all in the magnets Fe and FeSn, at 1.7 and 2.6 times the measured."}, "notes": ["BoltzTraP2 interpolated the bands from 2508 irreducible k-points. The sums over the Fermi surface are at 300 K, without spin–orbit coupling. The plasma frequency is Drude's, unscreened. All electrons are taken to have one mean free path λ, which isn't calculated. Correlations that make electrons heavier are left out."], "values": {"plasma_frequency_eV": 8.18, "rms_fermi_velocity_1e5_m_per_s": 11.1, "resistivity_times_mean_free_path_1e-16_ohm_m2": 8.53, "lowest_plasma_frequency_eV": 7.65, "highest_plasma_frequency_eV": 9.14, "resistivity_times_mean_free_path_along_best_axis_1e-16_ohm_m2": 7.27, "resistivity_times_mean_free_path_along_worst_axis_1e-16_ohm_m2": 9.34}, "structure": {"cell": {"a": 6.949, "c": 4.237}, "sites": [["Cu", "6h", 0.4757, 0.0965, 0.25], ["Zn", "2c", "1/3", "2/3", 0.25], ["Zn", "6h", 0.0428, 0.798, 0.25]], "relaxed_in": "r²SCAN", "starting_structure": "a calculated one from the Open Quantum Materials Database"}, "ground_state": {"method": "r²SCAN", "program": "dft", "energy_above_hull_meV_per_atom": 27, "magnetic_order": "none"}, "notes_on_the_results": {"notes": ["The plasma frequency is 7.65 eV in the ab plane and 9.14 along c, with a root mean square of 8.18. On their own k-mesh, these sums have 0.26 states per eV and atom at the Fermi level.", "The resistivity times λ is 9.34 × 10⁻¹⁶ Ω m² in the ab plane and 7.27 along c, with a harmonic mean of 8.53."]}, "run_times": {"this_property": ["r²SCAN single point with band energies, 11 runs (14 atoms, 324 k-points): from 9 s (bands at 54 k-points) to 32 s (bands at 836 k-points) on 16 vCPUs (AMD EPYC), summing to 4.4 min.", "BoltzTraP2, band interpolation and Boltzmann transport, 5 runs (14 atoms, 8 bands): from 11 s (54 irreducible k-points) to 49 s (2,508 irreducible k-points) on 4 vCPUs (AMD EPYC), summing to 1.7 min.", "Together these used 77 vCPU-minutes."]}}